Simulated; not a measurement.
{"formula": "TeSe2", "space_group": "C2", "property": "refractive index and optical absorption", "method": {"name": "r²SCAN+rVV10 by independent particles, moved to HSE06's gap, without excitons, local fields, phonons or spin–orbit coupling", "program": "dft", "known_error": "In our tests on 54 crystals with direct gaps over 1.2 eV, it missed the refractive index measured below the gap by 3% on average, while Abbe numbers were about a quarter too high, and absorption near the edge was often only half the measured."}, "notes": ["Local fields would lower the index and the absorption most for light polarised perpendicular to its chains. If p, d or f levels of Te form a band edge, spin–orbit coupling mixes them, which can shrink the spread between polarisations.", "The onsets share the error of HSE06's gap. In our tests on 150 semiconductors to which it gave 1 to 4 eV, HSE06 missed the measured gap by 0.3 eV on average, and was up to about 1 eV too narrow in ionic ones.", "Coordinates of k are in the reciprocal axes of the conventional cell.", "The remaining notes are on the crystal's structure and ground state.", "Without spin–orbit coupling, a narrow gap in r²SCAN+rVV10 of a compound of Sb, Te, Hg or Tl can be too wide as well as too narrow."], "caution": "Some of these results are doubtful; see the notes after them.", "values": {"refractive_index_at_long_wavelengths": 3.85, "electronic_permittivity": 14.8, "refractive_index_at_589_nm": 4.55, "refractive_index_at_589_nm_by_polarisation": {"along b": 4.1, "at 18° from a": 4.16, "at 19° from c": 5.29}, "birefringence_at_long_wavelengths": 0.815, "birefringence_at_589_nm": 1.193, "abbe_number": null, "onset_of_direct_absorption_at_1_per_μm_eV": 1.26, "onset_above_band_gap_eV": 0.09, "onset_of_direct_absorption_at_10_per_μm_eV": 1.71, "direct_absorption_at_589_nm_per_μm": 28, "efficiency_of_an_ideal_solar_cell_0.5_μm_thick_by_direct_absorption_percent": 29.5}, "structure": {"cell": {"a": 7.6, "b": 4.257, "c": 5.345, "beta": 91.11}, "sites": [["Te", "2a", 0, 0, 0], ["Se", "4c", 0.1157, 0.6172, 0.6599]], "relaxed_in": "r²SCAN+rVV10", "starting_structure": "a calculated one from the Materials Project"}, "ground_state": {"method": "r²SCAN+rVV10", "program": "dft", "energy_above_hull_meV_per_atom": 0, "magnetic_order": "none"}, "notes_on_the_results": {"notes": ["Every transition is moved up by 0.41 eV, which makes the least direct gap 1.25 eV, as in HSE06. The band gap in HSE06 is 1.17 eV, and without phonons nothing is absorbed between the two.", "The transition across r²SCAN+rVV10's least direct gap, at a point near k = (1, 0.31, −0.49), is allowed: its Kane energy 2|p|²/m is 2.14 eV, as a mean over polarisations. Another strong transition lies only 0.11 eV higher, and isn't counted.", "Some polarisation reaches 1 per μm at 1.25 eV, and at 1.49 eV all of them do, a spread of 0.24 eV. The first polarisation lies at 17° from a and the last at 20° from c, 86° apart.", "Up to 8 eV, the mean ε₂, smoothed, has a peak of 27 at 3.0 eV.", "Light of 589 nm lies above the direct gap, so the index there is the real part of a complex one, which we haven't tested and which can change fast with the wavelength. The mean index doesn't rise from 656 nm to 486, where it is 4.95 and 4.62, so it has no Abbe number.", "Sunlight (AM1.5G) offers 41.5 mA/cm² above the band gap of 1.17 eV, of which a film 500 nm thick on a mirror, with no reflection at its front, absorbs 36.8 by direct transitions. With only the radiative loss of a perfect absorber with that gap, a film's efficiency would be 29.5%.", "Spin–orbit coupling, which is left out, narrows the least direct gap by 0.15 eV, and may move the onsets by as much."]}, "run_times": {"this_property": ["HSE06 single point with band energies (3 atoms, 196 k-points, bands at 8 k-points): 19 s on 16 vCPUs (AMD EPYC).", "r²SCAN+rVV10 single point with independent-particle optics, 2 runs (3 atoms, 240 k-points): 10 s (1 k-point for the optics, 6 empty bands) and 3.5 min (17 empty bands) on 4 vCPUs (AMD EPYC).", "Together these used 20 vCPU-minutes."]}}